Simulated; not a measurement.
{"title": "Ga(C₂H₅)₃(g) → Ga(C₂H₅)₂* + C₂H₅*, at the two atoms of one dimer (bare Si and bare Si) on otherwise Cl-covered Si(001)-2×1", "sort": "dissociative adsorption", "process": "epitaxy on Si from the vapour, or its doping, pretreatment or contamination", "equation": "Ga(C₂H₅)₃(g) → Ga(C₂H₅)₂* + C₂H₅*", "surface": "Cl-covered Si(001)-2×1: rows of dimers, eight to a cell. Each dangling bond bears Cl, except at the reacting site. The site is the two atoms of one dimer (Si and Si), which are bare. What it costs to uncover a site isn't counted. In the equation, * marks a group on the surface.", "molecules": ["triethylgallium"], "series": [{"series": "dissociative adsorption, as the reaction changes (crystal: Si; face: (001)-2×1; cover of the other sites: Cl; at the two atoms of one dimer (bare Si and bare Si))", "what_changes": "the reaction", "here": "Ga(C₂H₅)₃(g) → Ga(C₂H₅)₂* + C₂H₅*"}, {"series": "dissociative adsorption, as the cover of the other sites changes (reaction: Ga(C₂H₅)₃(g) → Ga(C₂H₅)₂* + C₂H₅*; crystal: Si; face: (001)-2×1; at the two atoms of one dimer (bare Si and bare Si))", "what_changes": "the cover of the other sites", "here": "Cl"}], "method": {"slab": "The slab has 7 atomic layers, and was built at the bulk's r²SCAN+rVV10 lattice constants. Its lowest two layers are held, as is the underside's ending of H. The top's reconstruction and cover were chosen, and weren't tested against others. For this record DFT relaxed all but the 64 held atoms of the slab's 158 (Si₁₁₂H₃₂Cl₁₄), in a periodic cell of 15.37 by 15.37 Å at 90° (2.36 nm²) that is 30 Å high.", "dft": "Plane-wave PAW DFT in our DFT code, with a cutoff of 510 eV (around which the plane waves fade out), the single k-point (0.25, 0.25), Gaussian smearing of 0.02 eV and a dipole correction. Each gas is one molecule in a box, at the same cutoff. Structures were converged on r²SCAN+rVV10's own forces, to 0.03 eV/Å unless a doubt says otherwise, by our optimiser, in which a learned potential only chooses the next point. Each energy is then a single point with a search for lower electronic states, magnetic ones included. The values in HSE06-D3(BJ), rev-vdW-DF2 and RPBE are such single points on r²SCAN+rVV10's structures, and not those methods' own minima or saddles. RPBE has no dispersion term, so can put a state that dispersion binds, as it does a large adsorbed molecule, far too high.", "search": "Paths were searched with the potential PET-MAD (PET-MAD-S 1.6, learned from r²SCAN without spin), with D3(BJ) added. From 2 choices of reacting atoms it relaxed 112 poses with the bonds half made, tried to climb from 22 of them to saddles, and drove the bonds from 10 other starts, and found 10 paths, repeats included. One of the lowest paths was then tried in DFT. A lower path, or another reaction altogether, may exist. Any barrier between the gas and the path's start wasn't searched for in DFT.", "clusters": "A value “on a cluster” is the slab's in HSE06-D3(BJ), plus the named method's less HSE06-D3(BJ)'s on C6H27GaSi9, which is cut from each structure around the reacting atoms, with H on its 12 cut bonds. A gas is its own cluster. Those runs are our DFT code's, all-electron and scalar-relativistic, with the functionals in x2c-TZVPPall with added diffuse functions, and with no counterpoise correction. Whatever the cluster leaves out, such as most of a molecule's binding by dispersion, stays the hybrid's. As a test of the cut, the change from r²SCAN+rVV10 to HSE06-D3(BJ) in the reaction energy differs by 0.02 eV between cluster and slab, or 1% of that value."}, "known_errors": ["This sort of step missed our check against measurements. Against 3 measured activation energies of hydrides' and HCl's sticking on Si(001) and Ge(001), with zero-point terms added and the lowest of our mechanisms for each, r²SCAN+rVV10 was off by 0.33 eV on average (98% of their mean size), and too low in each. On the same structures the error was 0.26 eV (77%) in HSE06-D3(BJ), 0.21 eV (62%) in rev-vdW-DF2, 0.19 eV (57%) in RPBE. An apparent activation energy of sticking is only a rough measure of the saddle's energy from the gas.", "In 94 random steps of this kind, a second search with two to four times the tries found a path more than 0.1 eV lower, or one with no barrier, in 6, where barriers averaged 1.0 eV. Six slower ones hadn't ended, and neither search can find a mechanism that wasn't among its routes.", "On our structures, mostly of non-metals, VASP's single points repeated 133 of r²SCAN+rVV10's barriers to 0.008 eV on average (1% of their mean size), and 159 reaction energies to 0.012 eV (1%). A finer k-mesh moved such values by under 0.01 eV on average (under 1%), and by 0.17 eV at most.", "Energies are electronic ones, extrapolated to no smearing, with no zero-point, thermal or entropy terms and no spin–orbit coupling. They hold for this slab and coverage, and the slab's size wasn't varied for this case."], "reacting_bonds": {"site_and_mechanism": "Ga(C₂H₅)₂ goes to a surface Si atom and C₂H₅ to the other", "bonds_to_form": ["Ga159–Si12", "C160–Si11"], "bonds_to_break": ["Ga159–C160"]}, "outcome": "No barrier was found along this path. DFT followed it downhill to the reacted state. It starts 0.27 eV below the reactants apart, with the gas's nearest atom 3.0 Å from one of the surface's.", "values": [{"quantity": "barrier from the path's start to its end", "definition": "No saddle was found, in r²SCAN+rVV10. The other methods didn't test that.", "eV": {"r²SCAN+rVV10": 0.0}}, {"quantity": "reaction energy", "definition": "The energy of the path's end less that of the reactants apart. It's negative where the step releases energy. The product is the minimum in which this path ends, and may not be the lowest.", "eV": {"r²SCAN+rVV10": -3.04, "HSE06-D3(BJ)": -3.12, "rev-vdW-DF2": -2.77, "RPBE": -1.22, "ωB97M-V on a cluster": -3.06}, "agreement": "The slab's 3 methods with dispersion agree on the sign, and span 0.35 eV, or 12% of r²SCAN+rVV10's value. RPBE, without dispersion, has the same sign as r²SCAN+rVV10."}, {"quantity": "reaction energy to the lowest product found", "definition": "The same equation's energy, to the lowest product of a separate search over sites and conformers, which a learned potential proposed and DFT relaxed. No path to that product was calculated. This case's series take this value. Its route or site, before it relaxed: Ga(C₂H₅)₂ goes to a surface Si atom and C₂H₅ to the other. In it Si11 is bonded to Si23, Si27, Si12 and Ga159; Si12 is bonded to C160, Si24, Si28 and Si11; Ga159 is bonded to C167, C174 and Si11; C160 is bonded to H166, H165, C161 and Si12.", "eV": {"r²SCAN+rVV10": -3.26, "HSE06-D3(BJ)": -3.34, "rev-vdW-DF2": -2.98, "RPBE": -1.5}, "agreement": "The slab's 3 methods with dispersion agree on the sign, and span 0.36 eV, or 11% of r²SCAN+rVV10's value. RPBE, without dispersion, has the same sign as r²SCAN+rVV10."}], "notes": ["HSE06-D3(BJ)'s values, and those on a cluster that build on them, are less sure, since the program warned of the surface before the step (dispersion reference change)."], "states": {"about": "All of these are r²SCAN+rVV10's, unless a key names another method. An atom's number is its place in the cell, and a bonded neighbour is any atom within about 1.3 times the sum of the covalent radii, which at a saddle can be a mere contact. Energies count from the surface before the step, with any arriving gas far away. Bader's charges are left out where their basins were doubtful, and on a slab with covalent bonds between like atoms, where their signs can mislead. Löwdin's are on another scale, and are too positive by the electrons that their orbitals miss, as their mean shows. A slab's gap and edges are those of the whole thin slab at its k-points, surface states and underside included, so they aren't the material's own. Those points omit Γ, so they can overstate even the slab's gap, and serve only to compare states. Where a molecule has no bound empty level, its LUMO is a state of its box. The dipole is the whole cell's, and is positive where its positive end is on top.", "in_order": [{"state": "the surface before the step", "is": "a minimum", "bonded_neighbours_Å": {"Si11": "Si12 2.30, Si27 2.38, Si23 2.38", "Si12": "Si11 2.30, Si28 2.33, Si24 2.33"}, "loewdin_charges_e": {"Si11": -0.08, "Si12": 0.24, "mean of all atoms": 0.04}, "gap_eV": {"r²SCAN+rVV10": 1.18, "HSE06-D3(BJ)": 1.57}, "band_edges_from_the_vacuum_eV": {"r²SCAN+rVV10": {"highest_filled": -6.08, "lowest_empty": -4.9}, "HSE06-D3(BJ)": {"highest_filled": -6.34, "lowest_empty": -4.77}}, "dipole_e_Å": -1.12}, {"state": "the arriving gas", "is": "a molecule of GaC₆H₁₅", "lengths_Å": {"Ga159–C160": 1.97}, "bonded_neighbours_Å": {"Ga159": "C167 1.97, C160 1.97, C174 1.97", "C160": "H165 1.09, H166 1.10, C161 1.53, Ga159 1.97"}, "loewdin_charges_e": {"Ga159": 0.89, "C160": -0.57, "mean of all atoms": 0.03}, "homo_lumo_gap_eV": {"r²SCAN+rVV10": 4.66, "HSE06-D3(BJ)": 5.38}}, {"state": "the path's start", "is": "no minimum, but the point from which DFT's free relaxation began, as the potential's search placed it", "energy_eV": -0.27, "lengths_Å": {"Ga159–Si12": 5.0, "C160–Si11": 5.4, "Ga159–C160": 1.98}}, {"state": "the path's end", "is": "a minimum", "energy_eV": -3.04, "lengths_Å": {"Ga159–Si12": 2.47, "C160–Si11": 1.89, "Ga159–C160": 3.2}, "bonded_neighbours_Å": {"Si11": "C160 1.89, Si23 2.37, Si27 2.37, Si12 2.41", "Si12": "Si28 2.37, Si24 2.37, Si11 2.41, Ga159 2.47", "Ga159": "C174 1.97, C167 1.97, Si12 2.47", "C160": "H165 1.09, H166 1.10, C161 1.52, Si11 1.89"}, "loewdin_charges_e": {"Si11": 0.37, "Si12": -0.06, "Ga159": 0.61, "C160": -0.5, "mean of all atoms": 0.04}, "gap_eV": {"r²SCAN+rVV10": 1.83, "HSE06-D3(BJ)": 2.29}, "dipole_e_Å": -0.66}]}, "structures": {"about": "Positions in Å of the reacting groups and the atoms that hold them, with the vacuum along +z. The slab is periodic in its plane, so two bonded atoms may be printed a cell apart. The minima and saddles are r²SCAN+rVV10's.", "the path's start": "Si11 8.77 7.68 14.55; Si12 10.97 7.68 15.24; Si23 7.79 5.73 13.76; Si24 11.42 5.82 13.81; Si27 7.79 9.64 13.76; Si28 11.42 9.55 13.81; Ga159 9.57 7.82 20.03; C160 7.75 7.05 19.81; C161 7.35 6.30 21.09; H162 6.36 5.85 21.01; H163 8.05 5.48 21.32; H164 7.33 6.96 21.96; H165 7.03 7.84 19.60; H166 7.73 6.37 18.96; C167 9.73 9.66 20.72; C168 8.72 9.98 21.82; H169 8.77 11.03 22.14; H170 7.70 9.79 21.50; H171 8.90 9.37 22.72; H172 10.76 9.85 21.06; H173 9.58 10.33 19.87; C174 11.14 6.67 19.72; C175 12.50 7.36 19.84; H176 13.33 6.67 19.70; H177 12.61 8.16 19.10; H178 12.63 7.83 20.82; H179 11.07 5.84 20.44; H180 11.03 6.20 18.74", "the path's end": "Si11 8.51 7.68 15.04; Si12 10.92 7.70 15.15; Si23 7.82 5.79 13.80; Si24 11.45 5.81 13.82; Si27 7.82 9.58 13.81; Si28 11.44 9.57 13.79; Ga159 11.01 7.80 17.62; C160 7.91 7.66 16.84; C161 6.40 7.59 16.98; H162 6.00 6.69 16.51; H163 6.09 7.58 18.02; H164 5.93 8.46 16.51; H165 8.29 8.57 17.31; H166 8.39 6.80 17.33; C167 10.47 9.44 18.58; C168 9.64 9.12 19.83; H169 9.33 10.04 20.33; H170 8.73 8.56 19.59; H171 10.20 8.53 20.55; H172 11.39 9.95 18.86; H173 9.94 10.13 17.93; C174 11.34 6.25 18.78; C175 12.83 5.91 18.93; H176 12.97 5.05 19.59; H177 13.29 5.66 17.98; H178 13.39 6.74 19.36; H179 10.91 6.52 19.75; H180 10.78 5.39 18.42"}, "run_times": ["relaxations with the learned potential PET-MAD and D3(BJ) (158 atoms): 107 s on 8 vCPUs (AMD EPYC).", "search for the step's paths with the learned potential PET-MAD and D3(BJ) (180 atoms): 2,854 s on 16 vCPUs (AMD EPYC).", "r²SCAN+rVV10 relaxation in our DFT code, with the learned potential PET-MAD choosing the steps, 7 runs (158 to 180 atoms): 82 to 1,031 s each on 16 vCPUs (AMD EPYC, AMD EPYC 9755, Intel Xeon).", "r²SCAN+rVV10 single point in our DFT code, with a search for lower electronic states, 9 runs (158 to 180 atoms): 144 to 542 s each on 16 vCPUs (AMD EPYC, AMD EPYC 9755, Intel Xeon).", "r²SCAN+rVV10 relaxation of a molecule in our DFT code, with the learned potential PET-MAD choosing the steps (22 atoms): 70 s on 8 vCPUs (AMD EPYC).", "r²SCAN+rVV10 single point of a molecule in our DFT code, with a search for lower electronic states (22 atoms): 33 s on 8 vCPUs (AMD EPYC).", "r²SCAN+rVV10 search for saddles and their ends in our DFT code, with the learned potential PET-MAD choosing the steps (180 atoms): 919 s on 16 vCPUs (Intel Xeon 6975P-C).", "search for the lowest product with the learned potential PET-MAD and D3(BJ) (180 atoms): 465 s on 16 vCPUs (AMD EPYC).", "rev-vdW-DF2 single point in our DFT code, with a search for lower electronic states, 3 runs (158 to 180 atoms): 73 to 321 s each on 16 vCPUs (AMD EPYC, Intel Xeon).", "RPBE single point in our DFT code, with a search for lower electronic states, 3 runs (158 to 180 atoms): 54 to 167 s each on 16 vCPUs (AMD EPYC, Intel Xeon, Intel Xeon 6975P-C).", "HSE06-D3(BJ) single point in our DFT code, with a search for lower electronic states (180 atoms): 34 s on one H100.", "ωB97M-V single point in our DFT code, with a search for lower electronic states (180 atoms): 93 s on one H100.", "rev-vdW-DF2 single point of a molecule in our DFT code, with a search for lower electronic states (22 atoms): 21 s on 8 vCPUs (AMD EPYC).", "RPBE single point of a molecule in our DFT code, with a search for lower electronic states (22 atoms): 14 s on 8 vCPUs (AMD EPYC).", "HSE06-D3(BJ) single point of a molecule in our DFT code, with a search for lower electronic states (22 atoms): 16 s on one H200.", "HSE06-D3(BJ) single point in our DFT code, with a search for lower electronic states (158 atoms): 26 s on one H200.", "HSE06-D3(BJ) single point in our DFT code, with a search for lower electronic states (180 atoms): 2,358 s on 16 vCPUs (Intel Xeon).", "r²SCAN+rVV10 force constants by finite differences in our DFT code, 2 runs (158 to 180 atoms): 426 to 6,339 s each on 16 vCPUs (AMD EPYC, Intel Xeon).", "r²SCAN+rVV10 force constants by finite differences in our DFT code (22 atoms): 732 s on 8 vCPUs (AMD EPYC).", "single points of a molecule or a capped cluster in HSE06-D3(BJ), ωB97M-V, r²SCAN+rVV10, in a triple-zeta basis, in our DFT code, 2 runs (21 to 22 atoms): 14 to 15 s each on 8 vCPUs (AMD EPYC).", "single points of a molecule or a capped cluster in HSE06-D3(BJ), ωB97M-V, r²SCAN+rVV10, in a triple-zeta basis, in our DFT code (43 atoms): 137 s on 16 vCPUs (Intel Xeon)."]}